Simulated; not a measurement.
{"step": "MoH2(Cp)* → MoH(Cp)* + H*", "abbreviations": {"Cp": "cyclopentadienyl, C5H5"}, "face": "Mo₃Si(110)", "about": "Part of a network of reactions for the thermal atomic layer deposition of Mo3Si on itself. The slab was cut from the crystal at rev-vdW-DF2's lattice (a = 4.891 Å), and is 6.7 Å thick, with its lowest 44% of atoms held and Si outermost. In rev-vdW-DF2 it had the lowest surface energy of 15 endings of 5 low-index faces that aren't polar, each in its smallest cell, at chemical potentials midway between those of the film's equilibria with its two neighbouring solids. In rev-vdW-DF2's tests of this slab with Cl, CO and an adatom, a finer k-mesh than the energies' moved an energy of adsorption by up to 0.008 eV (0.5%), a wider cell (where the site was the same) by 0.005 eV (0.3%), and more held layers by 0.05 eV (3.1%), where the percentages are of those energies' mean size.", "method": "Plane-wave PAW DFT in our DFT code. rev-vdW-DF2 made the structures and vibrations, from starts that learned potentials proposed, and r²SCAN+rVV10, optB88-vdW and RPBE are single points on those structures. optB88-vdW is close kin to rev-vdW-DF2, so their agreement shows little, and RPBE has no dispersion, so it binds large fragments too weakly. A star marks what is adsorbed. Each fragment is alone in its cell on a clean face, where a film that grows is crowded and rough. Energies are electronic, with no zero-point energy unless they say so. The slab is Mo48Si24, with its lowest 32 atoms held, in a cell of 1.35 nm² by 25 Å, with a dipole correction. Its k-mesh is 2×2 shifted for structures and 3×3 shifted for energies, which are extrapolated from a Gaussian smearing of 0.2 eV. Each energy had a search for lower electronic states. rev-vdW-DF2's also tested for a magnet, and the other methods have spin only where it found one. Wavenumbers are with the slab held still, so by the reduced mass the stretch of a bond to one of its atoms is too low, by up to about half where that atom is much the lighter. Reactants and products are each at their lowest found, and apart, from runs that aren't among those timed here. Atoms count as bonded within 1.22 times the sum of their covalent radii plus 0.1 Å, and hollows of different stacking aren't told apart.", "search": "The learned potential PET-MAD began 18 scans and 40 guesses with the bonds half made, and refined the lowest, which it also tried at 24 other places. Another learned potential climbed from 32 copies of the lowest tops. DFT tried 4 of the lowest paths, and a lower one may exist. Moves between sites and conformers are taken to be faster than the step. One calculator jumped between all these structures, which is the likely cause of any warning on its trajectory's energy.", "known_errors": ["Against 15 barriers of small molecules on Ru, Rh, Ir and NiAl, derived from measurements (three are those of functionals that match molecular beams, one of them RPBE), the mean absolute error was 0.41 eV (46% of the mean size) in rev-vdW-DF2, 0.50 (55%) in r²SCAN+rVV10, 0.35 (39%) in optB88-vdW and 0.16 (18%) in RPBE. On average rev-vdW-DF2 put the 7 from the gas 0.56 eV (77%) too low, the 5 splittings on the surface 0.29 eV (31%) too low and the 3 recombinations 0.28 eV (22%) too high. In rev-vdW-DF2, 29 differences between them of over 0.2 eV (0.87 on average) were 58% off, and 86% had the right sign. So rev-vdW-DF2 missed our pass mark (0.2 eV and 25%, with differences under 50% off and 85% right in sign). RPBE met it. Trends between faces are barely tested. No measured case had a halogen, a precursor or a large ligand, or was on Mo or a silicide.", "In all 26 whole reactions that were checked against tabulated enthalpies (of metal halides, carbonyls and RuO₄), all four methods put the way from the gaseous precursor to the film too far uphill, by a mean 1.6 to 1.9 eV a molecule (47% to 57% of the mean size). Their spread doesn't show this error, and how it's shared among the steps is unknown.", "A random 162 steps were searched again on PET-MAD alone, about three times as hard and from another seed. In rev-vdW-DF2 its top was over 0.1 eV lower (about 14% of a typical barrier) in 24, and that much higher in 11. Only 10 of the lower ones were converged saddles that lead to the products, and those were at most 0.5 eV lower.", "As a test of the program alone, VASP made r²SCAN+rVV10 single points on the same structures for 1099 steps of smaller fragments without spin. Its barriers differed from our DFT code's by a mean 0.004 eV (0.6% of their mean size), and by at most 0.03."], "outcome": "The top is a saddle that was converged on DFT's forces, with a negative curvature along its mode. DFT relaxations from its two sides gave the structures before and after it. Those could stop at 0.05 eV/Å, so either may be a shelf and no true minimum.", "top_above_the_reactants_eV": {"rev-vdW-DF2": 0.14, "r²SCAN+rVV10": 0.16, "optB88-vdW": 0.12, "RPBE": 0.14, "range": "0.04 eV, 29% of their mean size (0.04 eV without RPBE)"}, "reaction_energy_eV": {"rev-vdW-DF2": -0.06, "r²SCAN+rVV10": -0.11, "optB88-vdW": -0.02, "RPBE": -0.04, "range": "0.09 eV, of values near zero (0.09 eV without RPBE)", "signs": "too near zero to tell"}, "rates": {"about": "By transition-state theory, at kT/h over the highest in free energy of the top and the two sides, with no tunnelling, diffusion or count of equivalent paths. Where two fragments meet, a constant is per site, and is to be multiplied by both coverages. The adsorbate's atoms vibrate harmonically on a rigid slab, with imaginary modes and those under 50 cm⁻¹ raised to that, which understates the entropy of what is loosely bound.", "°C": [200, 300, 400], "forward": {"rev-vdW-DF2_zero_point_change_to_the_top_eV": -0.03, "rev-vdW-DF2_prefactor_over_the_top_at_300_°C_per_s": "7.6e+12", "log10_rate_constant_per_s": {"rev-vdW-DF2": [11.7, 11.9, 12.1], "r²SCAN+rVV10": [11.4, 11.7, 11.9], "optB88-vdW": [11.9, 12.1, 12.2], "RPBE": [11.7, 11.9, 12.1], "range": [0.5, 0.4, 0.3], "range_without_RPBE": [0.5, 0.4, 0.3]}}, "backward": {"rev-vdW-DF2_zero_point_change_to_the_top_eV": -0.05, "rev-vdW-DF2_prefactor_over_the_top_at_300_°C_per_s": "1.1e+13", "log10_rate_constant_per_s": {"rev-vdW-DF2": [11.3, 11.7, 12.0], "r²SCAN+rVV10": [10.6, 11.1, 11.4], "optB88-vdW": [11.9, 12.2, 12.4], "RPBE": [11.5, 11.9, 12.1], "range": [1.3, 1.1, 1.0], "range_without_RPBE": [1.3, 1.1, 1.0]}}}, "in_rev-vdW-DF2": {"apart": {"MoH2(Cp)*": "Mo to 4 Mo and 2 Si; H to 1 Mo (×2)", "MoH(Cp)*": "Mo to 3 Mo and 2 Si; H to 1 Mo", "H*": "H to 3 Mo"}, "along_the_path": {"before": {"eV_against_the_top_on_the_structures_mesh": -0.14, "parting_Mo1–H13_Å": 1.86, "bonded": "Mo to 4 Mo and 2 Si; H to 1 Mo (×2)"}, "top": {"eV_against_the_top_on_the_structures_mesh": 0.0, "parting_Mo1–H13_Å": 2.5, "bonded": "Mo to 4 Mo and 2 Si; H to 1 Mo (×2)"}, "after": {"eV_against_the_top_on_the_structures_mesh": -0.02, "parting_Mo1–H13_Å": 2.92, "bonded": "Mo to 4 Mo and 2 Si; H to 1 Mo (×2)"}}, "at_the_top": {"bonds_to_the_slab_Å": {"Mo1–Si(s)": [2.44, 2.54], "Mo1–Mo(s)": [2.79, 3.0, 3.36, 3.38], "H12–Mo(s)": [2.08], "H13–Mo(s)": [1.72]}, "own_bonds_Å": {"Mo1–C2": 2.36, "Mo1–C4": 2.33, "C2–C4": 1.43, "Mo1–C6": 2.34, "C4–C6": 1.43, "Mo1–C8": 2.34, "C6–C8": 1.43, "Mo1–C10": 2.35, "C2–C10": 1.43, "C8–C10": 1.43, "Mo1–H12": 1.77}, "bader_charge_e": -0.09, "bader_charges_e": {"Mo1": 0.76, "C2": -0.11, "C4": -0.13, "C6": -0.12, "C8": -0.1, "C10": -0.12}, "work_function_eV": {"clean": 4.7, "with_it": 4.19}, "d_band_centre_of_the_bonded_atoms_when_clean_eV": -0.34, "largest_move_of_a_slab_atom_Å": 0.15, "wavenumbers_cm-1": "186i 50 54 77 136 170 220 320 348 361 433 518 582 589 794 805 814 819 831 871 886 929 995 998 1048 1051 1107 1247 1349 1354 1410 1412 1460 1817 3133 3141 3149 3157 3165", "structure_Å": "Mo1 0.00 0.00 1.14; C2 0.99 0.63 3.19; H3 1.81 1.34 3.24; C4 1.11 -0.78 3.04; H5 2.03 -1.34 2.96; C6 -0.21 -1.33 3.05; H7 -0.47 -2.39 3.02; C8 -1.13 -0.25 3.18; H9 -2.21 -0.34 3.22; C10 -0.39 0.97 3.26; H11 -0.81 1.96 3.38; H12 -1.76 -0.02 0.95; H13 2.17 1.22 1.21; Mo(s) 1.71 -1.30 -1.47; Mo(s) -0.28 0.11 -1.63; Mo(s) 2.11 1.36 -0.50; Mo(s) -2.68 -1.13 -0.55; Si(s) -0.27 2.29 0.10; Si(s) -0.31 -2.16 0.05"}}, "run_times": ["a search for a fragment's poses with the learned potential PET-MAD (85 atoms): 630 s on 16 vCPUs (AMD EPYC).", "a search for a step's saddles with the learned potential PET-MAD (85 atoms): 759 s on 16 vCPUs (AMD EPYC).", "rev-vdW-DF2 search for a saddle and its ends in our DFT code, with the learned potential PET-MAD choosing the steps, 2 runs (85 atoms): 1,084 to 1,568 s each on 16 vCPUs (Intel Xeon).", "rev-vdW-DF2 relaxation of a slab in our DFT code (72 atoms): 31 s on 16 vCPUs (AMD EPYC).", "rev-vdW-DF2 single point on a slab in our DFT code, with a search for lower electronic states, 3 runs (72 to 85 atoms): 15 to 669 s each on 16 vCPUs (AMD EPYC, Intel Xeon).", "r²SCAN+rVV10 single point on a slab in our DFT code, with a search for lower electronic states, 2 runs (72 to 85 atoms): 108 to 427 s each on 16 vCPUs (AMD EPYC, Intel Xeon).", "optB88-vdW single point on a slab in our DFT code, with a search for lower electronic states, 2 runs (72 to 85 atoms): 43 to 73 s each on 16 vCPUs (AMD EPYC).", "RPBE single point on a slab in our DFT code, with a search for lower electronic states, 2 runs (72 to 85 atoms): 35 to 65 s each on 16 vCPUs (AMD EPYC, Intel Xeon).", "searches for saddles and their ends with a learned potential, and not DFT (85 atoms): 16 s on one shared H100.", "rev-vdW-DF2 force constants of an adsorbate by finite differences in our DFT code, 3 runs (85 atoms): 489 to 2,127 s each on 16 vCPUs (AMD EPYC, Intel Xeon)."]}